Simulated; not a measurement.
{"material": "amorphous Si₃₉Al₃₇B₂₄ oxynitride with 50% N", "family": "silicate glasses and oxynitrides", "design": {"base": "B", "second": "Al", "second_percent": 37, "third": "Si", "third_percent": 39, "fourth": null, "fourth_percent": 0, "nitrogen": 50}, "nominal_atomic_percent": {"Al": 15.7, "B": 10.19, "N": 28.78, "O": 28.78, "Si": 16.55}, "method": "The learned potential PET-MAD-S 1.6 cooled 6 melts of about 100 atoms (starting temperature 3800 to 4300 K) at 100 to 120 K/ps, with its pressure corrected to DFT's, to 45% of their starting temperature, and then to 300 K in a few ps. r²SCAN+rVV10 then relaxed each glass's atoms and volume at 0 K. Springs kept the hot anions from pairing. So fast a quench leaves more disorder than a real glass has, and the composition may really crystallise or unmix. VASP then calculated the cells in r²SCAN+rVV10 at one k-point, without spin. A cell counts as relaxed if no force is over 0.15 eV/Å. A learned potential proposes how the ions follow a strain or a field, and directions in which it slides are pinned. That can leave one cell's modulus a fifth too high. The moduli are Voigt's averages, an upper bound. Neighbours are counted within 1.32 times the cation's usual distance to its three nearest anions, and their means are over the cations. The mean bond length averages each kind of bond's median. The formation energy is from the elements' crystals and molecules, whose runs had their own cutoff and k-meshes, with no correction. The electrons' responses are plain r²SCAN's. The spectrum is of independent electrons on a finer mesh, with the empty bands raised by HSE06's shift. Tauc's line is fitted where α is 30,000 to 200,000 per cm, and no gap is given where it ends well below the cells' lowest transitions. The index is at 633 nm, from ε∞ in a finite field, with that spectrum's dispersion.", "check_against_measurements": {"summary": "Against measurements on dense films and bulk glasses of oxides and oxynitrides, this method's mean error, and its root-mean-square error in a change, were: density 1% low and 5% (45 cases); Young's modulus 18% low and 21% (29 cases); index 1% high and 3% (34 cases); dielectric constant κ 3% low and 37% (76 cases); Tauc gap 13% low and 23% (31 cases, and 1 with no value). Over amorphous materials of all sorts, they were 1% high and 2% for 50 bond lengths, and 1% high and 13% for 53 coordination numbers. No formation energy or thermal conductivity was compared.", "properties": {"density": {"bar": "met", "least_change_taken_as_resolved": "12%"}, "Young's modulus": {"bar": "missed, with an error in a change of 21% (23% among films), against a bar of 11% and 64% for predicting no change", "least_change_taken_as_resolved": "26%"}, "refractive index": {"bar": "missed, with an error in a change of 4.1% among films, against a bar of 3.5% and 19% for predicting no change", "least_change_taken_as_resolved": "7%"}, "dielectric constant κ": {"bar": "missed, with an error in a change of 37% (45% among films), against a bar of 15% and 90% for predicting no change", "least_change_taken_as_resolved": "57%"}, "Tauc gap": {"bar": "missed, with an error in a change of 23%, against a bar of 9% and 39% for predicting no change", "least_change_taken_as_resolved": "26%"}, "mean bond length": {"bar": "missed, with an error in a change of 2.7% among films, against a bar of 2% and 22% for predicting no change", "least_change_taken_as_resolved": "4%"}, "mean coordination number": {"bar": "missed, with an error in a change of 13% (15% among films), against a bar of 10% and 69% for predicting no change", "least_change_taken_as_resolved": "17%"}}}, "density_g_per_cm3": {"mean": 2.782, "standard_error": 0.03, "cells": 6}, "youngs_modulus_gpa": {"mean": 159.625, "standard_error": 6.758, "cells": 6}, "refractive_index": {"mean": 1.804, "standard_error": 0.008, "cells": 4}, "static_dielectric_constant": {"mean": 7.308, "standard_error": 0.143, "cells": 4}, "tauc_gap_ev": {"mean": 5.08, "standard_error": 0.092, "cells": 4}, "mean_coordination": {"mean": 3.922, "standard_error": 0.018, "cells": 6}, "mean_bond_length_angstrom": {"mean": 1.71, "standard_error": 0.002, "cells": 6}, "formation_energy_ev_per_atom": {"mean": -1.968, "standard_error": 0.004, "cells": 6}, "reuss_lower_bound_on_youngs_modulus_gpa": 150.118, "neighbours": {"Al": {"N": {"number": 2.213, "median_distance_angstrom": 1.886}, "O": {"number": 2.223, "median_distance_angstrom": 1.82}}, "B": {"N": {"number": 2.033, "median_distance_angstrom": 1.449}, "O": {"number": 0.967, "median_distance_angstrom": 1.397}}, "N": {"Al": {"number": 1.202, "median_distance_angstrom": 1.886}, "B": {"number": 0.717, "median_distance_angstrom": 1.449}, "Si": {"number": 1.347, "median_distance_angstrom": 1.718}}, "O": {"Al": {"number": 1.208, "median_distance_angstrom": 1.82}, "B": {"number": 0.341, "median_distance_angstrom": 1.397}, "Si": {"number": 0.965, "median_distance_angstrom": 1.647}}, "Si": {"N": {"number": 2.33, "median_distance_angstrom": 1.718}, "O": {"number": 1.67, "median_distance_angstrom": 1.647}}}, "spectrum": {"note": "Near and below the gap it includes the defect states that so fast a quench leaves.", "photon_energy_ev": [4.1, 4.6, 5.1, 5.6, 6.1, 6.6, 7.1, 7.6, 8.1], "epsilon_2": [0.001, 0.007, 0.081, 0.152, 0.34, 0.666, 1.092, 1.606, 2.133]}, "notes_on_the_results": {"remarks": ["HSE06's highest filled and lowest empty levels at Γ, which may be a defect's, lie 4.24, 4.83, 3.98, 4.70 eV apart in the cells. It puts the six levels on each side of the gap 0.93 eV further apart, on average, than r²SCAN does.", "Tauc's line is fitted to the cells' mean r²SCAN spectrum of independent electrons, raised by that much, where α is 30,000 to 200,000 cm⁻¹. α first reaches 10,000 cm⁻¹ at 5.05 eV and 100,000 cm⁻¹ at 6.60 eV.", "The cells' own indices are 1.808, 1.824, 1.794, 1.788, and those cells' mean density is 2.784 g/cm³."]}, "run_times": ["melt and quench on the learned potential PET-MAD-S 1.6 (with VASP's single points, to correct its pressure), 6 runs (99 to 104 atoms): 5,905 to 7,288 s each on 4 vCPUs (AMD EPYC).", "r²SCAN+rVV10 relaxation in VASP, 6 runs (99 to 104 atoms): 185 to 1,720 s each on 16 vCPUs (AMD EPYC, Intel Xeon).", "r²SCAN response to a field in VASP, 4 runs (99 to 104 atoms): 699 to 1,099 s each on 16 vCPUs (AMD EPYC).", "r²SCAN response to a field in VASP (again, by damped steps, as the Born charges had missed their sum rule) (99 atoms): 950 s on 16 vCPUs (Intel Xeon).", "r²SCAN+rVV10 force constants in VASP, 4 runs (99 to 104 atoms): 367 to 497 s each on 16 vCPUs (AMD EPYC, Intel Xeon).", "r²SCAN+rVV10 elastic constants in VASP, 6 runs (99 to 104 atoms): 611 to 1,123 s each on 16 vCPUs (AMD EPYC, Intel Xeon).", "HSE06 levels in VASP, 4 runs (99 to 104 atoms): 87 to 286 s each on 16 vCPUs (AMD EPYC).", "r²SCAN optical spectrum in VASP, 4 runs (99 to 104 atoms): 322 to 475 s each on 16 vCPUs (AMD EPYC)."]}